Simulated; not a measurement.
{"formula": "RbMnNpO6", "space_group": "P312", "property": "magnetic ordering temperature, exchange couplings and magnons", "method": {"name": "r²SCAN+U (U = 1.7 eV on Mn and 1 eV on Np) fit to collinear orders' energies, with a classical Monte Carlo", "program": "The DFT code and UppASD 6.0.2", "known_error": "On oxides and fluorides with a U it was mostly too low, and came within a quarter of the measured ordering temperature for 7 of 9 in our first test but only 1 of 11 in a second, where it gave 0.1 to 2 times the measured one, and it was far too high for a ferromagnetic iodide."}, "notes": ["These values belong to the calculated collinear order, which may well not be the real one, and another order would have others.", "The couplings are from the energies of collinear orders, with the relaxed crystal held. 16 runs were made, in cells of up to 36 atoms. The k-meshes have 16 to 48 points.", "The Curie–Weiss temperature is much rougher than an ordering temperature, and can have the wrong sign where couplings compete.", "A coupling's neighbours are the number of such pairs that an atom of its first site has, on average.", "With the same couplings, quantum spins S would have mean-field and Curie–Weiss temperatures (S + 1)/S times as large as these classical ones.", "With a U the couplings and magnons may still be too strong. Classical spins order too low, which can hide that in the temperature.", "The values leave out spin–orbit coupling.", "The remaining notes are on the crystal's structure and ground state.", "In our tests on oxides, the gap in r²SCAN with a U missed measured ones by 0.5 eV on average, and was about as often too wide as too narrow.", "With spin–orbit coupling a gap in r²SCAN+U is usually too narrow, so it needn't be nearer the real one than the gap without.", "r²SCAN+U can choose the wrong magnetic order, or give one to a crystal that really has none."], "caution": "The crystal's structure or ground state is in some doubt; see the notes after the results.", "values": {"curie_temperature_K": 1.9, "mean_field_temperature_K": 3.1, "curie_weiss_temperature_K": 3.1, "model_keeps_the_order": true, "magnon_bandwidth_meV": 0.81, "spin_wave_stiffness_meV_Å2": 1.4, "exchange_stiffness_pJ_per_m": 0.01, "mean_spins_with_what_they_induce_μB": {"Mn": 3.0}, "chief_couplings": [{"pair": "Mn–Mn", "distance_Å": 5.25, "neighbours": 6, "J_meV": 0.13}, {"pair": "Mn–Mn", "distance_Å": 6.3, "neighbours": 2, "J_meV": 0.01}]}, "structure": {"cell": {"a": 5.249, "c": 6.304}, "sites": [["Rb", "1a", 0, 0, 0], ["Mn", "1d", "1/3", "2/3", 0.5], ["Np", "1f", "2/3", "1/3", 0.5], ["O", "6l", 0.0151, 0.385, 0.6678]], "relaxed_in": "r²SCAN+U (U = 1.7 eV on Mn and 1 eV on Np)", "starting_structure": "a calculated one from the Alexandria database"}, "ground_state": {"method": "r²SCAN+U", "program": "dft", "energy_above_hull_meV_per_atom": 125, "magnetic_order": "ferromagnetic", "kind_of_order_is_decided_in_this_method": false}, "notes_on_the_results": {"notes": ["They are fitted to E = −Σ J e·e over pairs of unit vectors, so a positive J favours parallel spins. There are 5 couplings, out to 9.1 Å, which take in those of longer bonds. Of the couplings, 3 are too small to tell from none, and taken as none. The fit misses the energies by 0.00 meV per spin, where those energies span 0.55 meV per spin.", "All of one atom's couplings add up to: Mn +0.81 meV.", "In the model this order is stable against every small turn, so no spiral, canting or other order lies lower.", "The magnons are from linear spin-wave theory without anisotropy. Their stiffness is the geometric mean of three principal values that run from 0.20 to 3.6 meV Å².", "The remaining notes are on the crystal's structure and ground state.", "The magnetic order is undecided, since the lowest states are too close to rank with confidence."]}, "run_times": {"this_property": ["r²SCAN+U single point, 6 runs (18 atoms, spin-polarised): from 39 s (48 k-points) to 85 s (36 k-points) on 4 vCPUs (Intel Xeon), summing to 6.0 min.", "r²SCAN+U single point, 10 runs (36 atoms, spin-polarised): from 21 s to 70 s (both of those: 16 k-points) on 16 vCPUs, summing to 8.0 min.", "UppASD, classical Heisenberg Monte Carlo temperature scan with the model's ground state and spin waves (1 spin and 4 couplings per cell, supercells of some thousands of spins): 17 s on 16 vCPUs (Intel Xeon).", "Together these used 2.6 vCPU-hours."]}}